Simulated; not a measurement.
{"fragment": "NH2NH", "formula": "H3N2", "covered_by": "C2H5*, 8 in the cell, or 5.9 a nm²", "face": "Ru(10-15)", "about": "Part of a network of reactions for the thermal atomic layer deposition of Ru on itself. The slab was cut from the crystal at rev-vdW-DF2's lattice (a = 2.711, c = 4.276 Å), and is 7.2 Å thick, with its lowest 50% of atoms held. It has narrow (0001) terraces, between steps of both close-packed sorts. In rev-vdW-DF2's tests of this slab with Cl, CO and an adatom, a finer k-mesh than the energies' moved an energy of adsorption by up to 0.01 eV (0.6%), a wider cell (where the site was the same) by 0.01 eV (0.6%), and more held layers by 0.13 eV (7.0%), where the percentages are of those energies' mean size.", "method": "Plane-wave PAW DFT in our DFT code. rev-vdW-DF2 made the structures and vibrations, from starts that learned potentials proposed, and r²SCAN+rVV10, optB88-vdW and RPBE are single points on those structures. optB88-vdW is close kin to rev-vdW-DF2, so their agreement shows little. RPBE has no dispersion, so it binds large fragments too weakly, to the slab and to each other. A star marks what is adsorbed. Energies are electronic, with no zero-point energy unless they say so. PET-MAD ran with D3 dispersion. The slab is Ru80, with its lowest 40 atoms held, in a cell of 1.35 nm² by 25 Å, with a dipole correction. Its k-mesh is 2×2 shifted for structures and 3×3 for energies, which are extrapolated from a Gaussian smearing of 0.2 eV. Each energy had a search for lower electronic states. rev-vdW-DF2's also tested for a magnet, and the other methods have spin only where it found one. In a bond or a structure the slab's atoms are marked (s) and the layer's (l), and z is from the slab's highest atom under the layer alone. Atoms count as bonded within 1.22 times the sum of their covalent radii plus 0.1 Å, and hollows of different stacking aren't told apart. Wavenumbers are with the slab held still, so by the reduced mass the stretch of a bond to one of its atoms is too low, by up to about half where that atom is much the lighter. The layer is held still too, so the stretch of a heavy atom's bond to one of its light atoms can be several times too low. The layer's copies are spectators, and whatever the equation names is added to them. Every structure has that same count, which stay whole on the slab but are arranged anew, and its energy is taken against the layer alone, as its own search arranged it, which needn't be the lowest way. What is added can squeeze the spectators into the rest of a small cell, which can cost more than on a wide face at this coverage. Only a metal atom that is added, bare or in a complex, may bond to spectators, and not if one of its ligands is their like. Any other bond to one counts as another species, and so as another step. Whether such a layer would form, or last at a process's temperature, isn't tested here.", "the_layer_alone_in_rev-vdW-DF2": {"copies_by_their_bonds": {"C to 2 Ru; H to 1 Ru": 3, "C to 1 Ru": 2, "C to 3 Ru; H to 1 Ru (×2)": 1, "C to 2 Ru": 1, "C to 3 Ru": 1}}, "known_errors": ["Against 9 binding energies of H, O and small molecules on Ru, Rh and Ir, derived from measurements, the mean absolute error was 0.33 eV (29% of the mean size) in rev-vdW-DF2, 0.49 (43%) in r²SCAN+rVV10, 0.33 (29%) in optB88-vdW and 0.29 (25%) in RPBE. In rev-vdW-DF2, all of them were too strong. RPBE's error is mostly that of NH₃ and two alkanes, which it binds too weakly or not at all. In rev-vdW-DF2, 7 differences between them of over 0.2 eV (0.61 on average) were 25% off, and 100% had the right sign. So rev-vdW-DF2 missed our pass mark (0.2 eV and 25%, with differences under 50% off and 85% right in sign). Trends between faces are barely tested. No measured case had a halogen, a precursor or a large ligand, or was on Mo or a compound.", "That check is of clean faces. Among spectators only two values were checked, water's binding among O on Ru and CO's barrier to burning among O on Rh (with 0.44 of a layer, against the measured 0.5), and the mean absolute error was 0.18 eV (20% of the mean size) in rev-vdW-DF2, 0.33 (37%) in r²SCAN+rVV10, 0.18 (21%) in optB88-vdW and 0.27 (30%) in RPBE. These are too few for a pass.", "A lower arrangement may exist. A fragment that is no step's reactant has seldom had such a start.", "Of 161 random states and tops on covered faces, a search twice as long from another seed found one lower by over 0.1 eV for 29 (18%), by 1.12 eV at most, and only a higher one for 25. It found one for 1 of the 2 that had none.", "In 14 random cases with no spin in the narrower cells, VASP's r²SCAN+rVV10 gave the saddles' heights over their two ends within 0.008 eV of this program's on average (1.0% of their mean size), and 0.04 eV at worst."], "search": "The learned potential PET-MAD relaxed 64 starts, and then 32 changes to the lowest. One more had DFT's state on the clean face, held while the spectators settled. Another learned potential relaxed the lowest again. DFT relaxed 6 of the proposed structures.", "reaction": "2 NH3(g) → NH2NH* + 1.5 H2(g)", "its_energy_eV": {"covered": {"rev-vdW-DF2": 0.86, "r²SCAN+rVV10": 0.8, "optB88-vdW": 1.02, "RPBE": 2.47, "range": "1.67 eV, 130% of their mean size (0.22 eV without RPBE)", "signs": "agree"}, "clean": {"rev-vdW-DF2": -0.06, "r²SCAN+rVV10": -0.06, "optB88-vdW": -0.03, "RPBE": 0.94}}, "rise_from_the_clean_face_eV": {"rev-vdW-DF2": 0.92, "r²SCAN+rVV10": 0.85, "optB88-vdW": 1.04, "RPBE": 1.52, "range": "0.67 eV, 62% of their mean size (0.19 eV without RPBE)", "signs": "agree"}, "in_rev-vdW-DF2": {"bonded": "N to 2 Ru; N to 1 Ru", "bonded_on_the_clean_face": "N to 2 Ru; N to 1 Ru", "bonds_to_the_slab_Å": {"N1–Ru(s)": [2.04, 2.16], "N3–Ru(s)": [2.27]}, "own_bonds_Å": {"N1–H2": 1.03, "N1–N3": 1.45, "N3–H4": 1.03, "N3–H5": 1.04}, "bader_charge_e": -0.32, "bader_charges_e": {"N1": -0.7, "H2": 0.35, "N3": -0.69, "H4": 0.36, "H5": 0.35}, "work_function_eV": {"the_layer_alone": 3.86, "with_it": 3.4}, "wavenumbers_cm-1": "193 249 327 378 502 592 675 889 1071 1204 1279 1490 2983 3299 3318", "to_the_nearest_spectators_Å": ["H2–H(l) 2.30", "H4–H(l) 2.49", "H4–C(l) 2.58"], "structure_Å": "N1 0.00 0.00 0.48; H2 -0.52 0.57 1.16; N3 0.18 -1.35 0.97; H4 0.41 -1.33 1.98; H5 -0.71 -1.89 0.82; Ru(s) -0.58 0.23 -1.58; Ru(s) 1.80 0.53 -0.31; Ru(s) 1.89 -2.23 -0.23; H(l) -2.60 1.51 0.89; H(l) 2.62 -0.43 2.67; C(l) 1.42 -3.58 2.74"}, "run_times": ["a search for a fragment's layers with the learned potential PET-MAD (178 atoms): 8,970 s on 16 vCPUs (AMD EPYC).", "anneals by molecular dynamics, and relaxations with a learned potential, and not DFT (136 atoms): 132 s on one shared H100.", "relaxations with a learned potential, and not DFT, 2 runs (136 to 141 atoms): 2 to 3 s each on one shared H100.", "rev-vdW-DF2 relaxation of a slab in our DFT code, 11 runs (136 to 141 atoms): 142 to 674 s each on 16 vCPUs (AMD EPYC, Intel Xeon).", "rev-vdW-DF2 single point on a slab in our DFT code, with a search for lower electronic states, 3 runs (136 to 141 atoms): 41 to 701 s each on 16 vCPUs (AMD EPYC, Intel Xeon).", "a search for a fragment's poses with the learned potential PET-MAD (85 atoms): 270 s on 16 vCPUs (Intel Xeon).", "a search for a fragment's poses among spectators with the learned potential PET-MAD (141 atoms): 1,746 s on 16 vCPUs (Intel Xeon).", "a search for spectators' places around a held fragment with the learned potential PET-MAD (141 atoms): 359 s on 16 vCPUs (AMD EPYC).", "r²SCAN+rVV10 single point on a slab in our DFT code, with a search for lower electronic states, 2 runs (136 to 141 atoms): 219 to 565 s each on 16 vCPUs (AMD EPYC, Intel Xeon).", "optB88-vdW single point on a slab in our DFT code, with a search for lower electronic states, 2 runs (136 to 141 atoms): 66 to 88 s each on 16 vCPUs (AMD EPYC).", "RPBE single point on a slab in our DFT code, with a search for lower electronic states, 2 runs (136 to 141 atoms): 82 to 96 s each on 16 vCPUs (AMD EPYC).", "rev-vdW-DF2 force constants of an adsorbate by finite differences in our DFT code (141 atoms): 2,412 s on 16 vCPUs (Intel Xeon)."]}